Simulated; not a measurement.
{"formula": "Co3(PO4)2", "space_group": "P2_1/c", "property": "band gap", "method": {"name": "HSE06, without phonons or spin–orbit coupling", "program": "dft", "known_error": "In our tests on 44 magnetic insulators of 3d metals, HSE06 missed the measured gap, mostly an edge of absorption, by 0.7 eV on average, and was usually too wide."}, "notes": ["The least direct gap is taken within one spin.", "HSE06's band edges were sought on its k-mesh, at points where the ground state's bands lie at or near their edges, and where its own levels pointed to a narrower gap. So a place that symmetry doesn't fix is usually taken from those bands, and is only rough.", "Excitations within a partly filled d shell can absorb light far below this gap.", "Coordinates of k are in the reciprocal axes of the conventional cell.", "The remaining notes are on the crystal's structure and ground state.", "r²SCAN+U can choose the wrong magnetic order, or give one to a crystal that really has none."], "caution": "The crystal's structure or ground state is in some doubt; see the notes after the results.", "values": {"band_gap_eV": 4.49, "gap_type": "between opposite spins", "valence_top_at": "near k = (0, 0.22, 0)", "conduction_bottom_at": "Γ", "least_direct_gap_eV": 4.57, "least_direct_gap_at": "zone-boundary point k = (0, 0.5, 0)", "sizes_of_the_largest_moments_within_atomic_spheres_μB": {"Co": 2.64}}, "measured": ["Measured: ordered moment 3.49 μB (single crystal, for Co, 4.2 K, single-crystal neutron diffraction).", "Measured: ordered moment 3.77 μB (single crystal, for Co, 4.2 K, single-crystal neutron diffraction)."], "structure": {"cell": {"a": 5.942, "b": 4.758, "c": 10.297, "beta": 91.35}, "sites": [["Co", "2a", 0, 0, 0], ["Co", "4e", 0.2636, 0.0166, 0.7253], ["P", "4e", 0.2428, 0.5718, 0.9034], ["O", "4e", 0.0302, 0.7237, 0.8403], ["O", "4e", 0.2251, 0.2509, 0.8974], ["O", "4e", 0.25, 0.6854, 0.043], ["O", "4e", 0.4354, 0.6833, 0.8204]], "relaxed_in": "r²SCAN+U (U = 2.3 eV on Co)", "starting_structure": "a calculated one from the Materials Project"}, "ground_state": {"method": "r²SCAN+U", "program": "dft", "energy_above_hull_meV_per_atom": 5, "band_gap_eV": 3.35, "magnetic_order": "ferrimagnetic", "kind_of_order_is_decided_in_this_method": false}, "notes_on_the_results": {"notes": ["The valence top is in the majority spin, and the conduction bottom in the other.", "At their nearest, the two edges' k-points lie 0.29 Å⁻¹ apart.", "The remaining notes are on the crystal's structure and ground state.", "The crystal lies 5 meV per atom above another structure of this formula, a measured one (COD 1536087) in space group P2_1/c too but with its atoms arranged differently.", "The magnetic order is undecided, since the lowest states are too close to rank with confidence.", "The gap depends on the order: in r²SCAN+U and on the same k-points, another state, with opposed spins and no net moment, has a gap that is 0.09 eV wider."]}, "run_times": {"this_property": ["HSE06 single point with band energies (26 atoms, 16 k-points, bands at 5 k-points, spin-polarised): 2.4 min on 16 vCPUs (AMD EPYC)."]}}